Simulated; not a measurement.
{"formula": "Lu2CdS4", "space_group": "Fd-3m", "property": "surface energy and band edges", "of": {"face": "(1 1 0)", "terminations": ["LuCdS2, with S at 1.83 Å beneath it as cut", "S, with Lu at 0.13 Å beneath it as cut"]}, "method": {"name": "r²SCAN on a slab", "program": "dft"}, "notes": ["The cut breaks 9.2 Lu–S (2.68 Å) and 2.3 Cd–S (2.55 Å) bonds per nm², for the two new faces together.", "The slab's two sides differ, so its energy and stress are their means, and any pair of numbers is in the order of the terminations.", "The slab is bare and stoichiometric. A learned potential (PET-OMat) chose its cut.", "The remaining notes are on the crystal's structure and ground state.", "The gap in r²SCAN is typically 20 to 30% too narrow, by our tests."], "caution": "Some of these results are doubtful; see the notes after them.", "structure": {"origin_choice": 2, "cell": {"a": 11.061}, "sites": [["Lu", "16c", 0, 0, 0], ["Cd", "8b", 0.375, 0.375, 0.375], ["S", "32e", 0.2418, 0.2418, 0.2418]], "relaxed_in": "r²SCAN", "starting_structure": "a measured one from the Crystallography Open Database", "slab": {"atoms": 70, "thickness_A": 19.6, "surface_cell": {"a": 7.82, "b": 11.06, "gamma": 90.0}}}, "values": {"mean_surface_energy_J_per_m2": null, "ionisation_energy_eV": null, "electron_affinity_eV": null}, "ground_state": {"method": "r²SCAN", "program": "dft", "energy_above_hull_meV_per_atom": 0, "magnetic_order": "none"}, "notes_on_the_results": {"notes": ["As cut, the slab has an electric field inside, from a polar cut or from charge that passes between its sides, and it wasn't relaxed. Another termination of this face needn't have one. Such a field tilts a slab's levels, and makes its energy depend on its thickness. So its figures are unreliable, and none is given as a value.", "The remaining notes are on the crystal's structure and ground state.", "Learned potentials relaxed some other structures of this formula and put them higher, and DFT didn't calculate them, so one may still be lower."], "on_the_method": {"known_error": "None applies, since it gives no value."}}, "run_times": {"this_property": ["The learned potential PET-OMat, first guess at the structure, which DFT may not use (14 atoms): 11 s on 4 vCPUs (AMD EPYC).", "The learned potential PET-OMat, screening and relaxations of candidate slabs, 3 runs (at most 128 atoms): from 76 s (1 face) to 6.9 min (8 faces) on 16 vCPUs, summing to 9.8 min.", "r²SCAN single point, 13 runs: from 40 s (84 atoms, 2 k-points, cell with vacuum) to 7.0 min (84 atoms, 28 k-points, cell with vacuum) on 16 vCPUs (Intel Xeon), summing to 30 min.", "r²SCAN single point, 8 runs: from 20 s (28 atoms, 24 k-points) to 3.9 min (14 atoms, 595 k-points) on 4 vCPUs, summing to 12 min.", "r²SCAN relaxation in a fixed cell (56 atoms, 6 k-points, cell with vacuum, 6 steps): 3.5 min on 4 vCPUs (Intel Xeon Platinum 8488C).", "r²SCAN relaxation in a fixed cell, 5 runs (cell with vacuum): from 89 s (56 atoms, 6 k-points, 7 steps) to 12 min (84 atoms, 6 k-points, 15 steps) on 16 vCPUs (Intel Xeon), summing to 20 min.", "r²SCAN single point with band energies, 3 runs (cell with vacuum): from 3.2 min (84 atoms, 6 k-points, bands at 14 k-points) to 8.2 min (140 atoms, 4 k-points, bands at 12 k-points) on 16 vCPUs (Intel Xeon), summing to 17 min.", "r²SCAN single point with band energies (14 atoms, 3×3×3 k-mesh, bands at 1 k-point): 7 s on 4 vCPUs (Intel Xeon).", "HSE06 single point, 4 runs: from 13 s (14 atoms, 3×3×3 k-mesh) to 5.6 min (84 atoms, 2 k-points, cell with vacuum) on 16 vCPUs (Intel Xeon), summing to 12 min.", "Together these used 25 vCPU-hours.", "These runs were for 5 cuts of its faces together."]}}